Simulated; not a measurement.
{"formula": "CaMg4Si3", "space_group": "P4/mmm", "property": "plasma frequency and Fermi velocity", "method": {"name": "r²SCAN", "program": "The DFT code and BoltzTraP2 26.3.1", "known_error": "In our tests on 28 metals, its plasma frequencies missed the measured ones by 13% in the median and were mostly too high, most of all in the magnets Fe and FeSn, at 1.7 and 2.6 times the measured."}, "notes": ["BoltzTraP2 interpolated the bands from 780 irreducible k-points. The sums over the Fermi surface are at 300 K, without spin–orbit coupling. The plasma frequency is Drude's, unscreened. All electrons are taken to have one mean free path λ, which isn't calculated. Correlations that make electrons heavier are left out."], "structure": {"cell": {"a": 4.436, "c": 8.668}, "sites": [["Ca", "1a", 0, 0, 0], ["Mg", "4i", 0, 0.5, 0.316], ["Si", "1b", 0, 0, 0.5], ["Si", "2h", 0.5, 0.5, 0.1374]], "relaxed_in": "r²SCAN", "starting_structure": "a calculated one from the Alexandria database"}, "values": {"plasma_frequency_eV": 2.0, "rms_fermi_velocity_1e5_m_per_s": 4.2, "resistivity_times_mean_free_path_1e-16_ohm_m2": 55.3, "lowest_plasma_frequency_eV": 1.83, "highest_plasma_frequency_eV": 2.07, "resistivity_times_mean_free_path_along_best_axis_1e-16_ohm_m2": 50.3, "resistivity_times_mean_free_path_along_worst_axis_1e-16_ohm_m2": 69.0}, "ground_state": {"method": "r²SCAN", "program": "dft", "energy_above_hull_meV_per_atom": 23, "magnetic_order": "none"}, "notes_on_the_results": {"notes": ["The plasma frequency is 2.07 eV in the ab plane and 1.83 along c, with a root mean square of 2.00. On their own k-mesh, these sums have 0.18 states per eV and atom at the Fermi level.", "The resistivity times λ is 50.3 × 10⁻¹⁶ Ω m² in the ab plane and 69.0 along c, with a harmonic mean of 55.3."]}, "run_times": {"this_property": ["r²SCAN single point with band energies, 2 runs (8 atoms, 294 k-points): 10 s (bands at 56 k-points) and 13 s (bands at 126 k-points) on 4 vCPUs (AMD EPYC).", "r²SCAN single point with band energies, 5 runs (8 atoms, 294 k-points): from 6 s (bands at 320 k-points) to 12 s (bands at 780 k-points) on 16 vCPUs, summing to 41 s.", "BoltzTraP2, band interpolation and Boltzmann transport, 4 runs (8 atoms, 4 bands): from 5 s (56 irreducible k-points) to 12 s (780 irreducible k-points) on 4 vCPUs (AMD EPYC), summing to 29 s.", "Together these used 14 vCPU-minutes."]}}